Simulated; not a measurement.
{"material": "amorphous Ni₅₂Hf₃₅Al₁₃", "nominal_atomic_percent": {"Al": 13.0, "Hf": 35.0, "Ni": 52.0}, "how_its_cells_were_made": "The learned potential PET-MAD-S 1.6 cooled 6 melts of about 100 atoms (starting temperature 2400 to 2700 K) at 26 to 29 K/ps, with its pressure corrected to DFT's, to 45% of their starting temperature, and then to 300 K in a few ps. VASP, in r²SCAN at one k-point, without spin, then relaxed each glass's atoms and volume at 0 K. So fast a quench leaves more disorder than a real glass has, and the composition may really crystallise or unmix.", "cell": "Number 3 of 6. One cell's values scatter about the glass's.", "atoms_in_the_cell": {"Al": 12, "Hf": 34, "Ni": 50}, "structure": {"method": "A learned potential's quench, relaxed in r²SCAN by VASP.", "cubic_cell_side_angstrom": 11.258, "positions_angstrom": {"Al": [[5.91, 9.76, 4.49], [0.01, 10.05, 5.34], [3.04, 5.05, 3.39], [3.94, 7.97, 11.04], [0.44, 8.4, 3.33], [11.25, 0.39, 9.33], [6.43, 2.81, 2.84], [10.72, 2.6, 6.17], [1.17, 4.96, 8.19], [3.82, 10.19, 7.7], [10.0, 7.32, 6.54], [3.98, 11.11, 2.73]], "Hf": [[5.54, 0.77, 8.94], [7.0, 1.59, 0.26], [8.43, 4.59, 6.5], [1.5, 6.41, 10.75], [5.78, 5.92, 7.74], [10.1, 7.77, 9.89], [8.5, 9.87, 6.29], [2.63, 1.21, 10.12], [7.93, 1.53, 7.08], [9.38, 8.36, 1.64], [2.31, 3.52, 5.79], [0.65, 1.47, 3.76], [1.7, 0.58, 6.86], [1.62, 9.38, 9.69], [7.99, 5.5, 9.94], [1.24, 3.95, 1.36], [5.62, 5.83, 2.24], [5.98, 8.69, 9.02], [5.0, 3.73, 9.81], [1.39, 6.64, 5.3], [4.97, 1.28, 5.74], [7.24, 7.12, 5.42], [3.05, 9.4, 5.09], [5.46, 4.38, 5.11], [9.92, 5.94, 3.71], [8.76, 1.15, 2.73], [0.09, 10.93, 0.8], [9.12, 3.95, 1.21], [9.91, 2.95, 8.96], [4.11, 2.8, 1.27], [8.57, 10.64, 9.52], [3.13, 7.36, 7.86], [6.07, 9.0, 1.62], [3.02, 7.87, 2.41]], "Ni": [[11.0, 4.99, 6.22], [3.62, 4.64, 7.64], [9.54, 1.3, 11.09], [7.23, 0.42, 4.83], [10.22, 0.43, 7.27], [0.61, 7.29, 8.14], [9.73, 3.3, 3.91], [10.86, 2.15, 1.7], [2.77, 10.0, 0.82], [10.37, 10.43, 3.08], [3.88, 6.35, 5.62], [10.01, 5.62, 8.39], [6.4, 10.4, 10.83], [2.38, 3.93, 10.07], [11.03, 4.66, 10.38], [9.58, 8.4, 4.4], [4.59, 0.45, 0.48], [0.47, 2.34, 10.78], [3.46, 5.34, 0.83], [3.8, 2.72, 3.75], [4.07, 10.14, 10.06], [2.15, 1.16, 1.55], [9.68, 0.71, 4.99], [5.88, 6.51, 11.02], [1.67, 10.35, 3.02], [3.62, 2.24, 7.91], [8.37, 10.55, 0.95], [0.7, 4.22, 3.96], [7.43, 2.9, 9.37], [4.95, 7.59, 3.99], [2.79, 0.74, 4.59], [8.05, 7.45, 8.05], [3.96, 6.0, 9.73], [1.1, 2.53, 8.3], [10.46, 6.11, 0.93], [1.04, 6.26, 2.47], [5.94, 3.24, 7.36], [10.52, 9.42, 8.01], [7.94, 6.23, 1.14], [7.56, 2.77, 4.92], [6.54, 4.11, 0.61], [6.2, 10.56, 6.95], [1.51, 9.2, 7.03], [5.23, 8.34, 6.5], [8.0, 9.89, 3.39], [7.76, 8.22, 10.82], [6.3, 0.26, 2.46], [7.65, 4.89, 3.58], [0.78, 8.38, 0.86], [7.5, 7.47, 3.12]]}}, "density": {"method": "The volume that VASP's r²SCAN gave after the learned potential's quench.", "known_error": "Against 31 measured amorphous metals it was 3% high on average, and its root-mean-square error in a change was 9%.", "g_per_cm3": 10.9}, "resistivity": {"method": "Calculated by the Kubo–Greenwood formula, in r²SCAN without spin, by our plane-wave PAW DFT code, at 500 eV on a shifted 3×3×3 mesh. The formula's delta function is broadened to a half-width of 0.1 eV at 1/e of its height. The conductivity is averaged over the axes. The structure is VASP's relaxed one, with no thermal motion, so the temperature enters only by the Fermi function. Spin–orbit coupling, localisation beyond the cell, and a real sample's impurities, voids and surfaces are left out.", "known_error": "It narrowly missed our bar on 93 measured amorphous metals with under 40% of Mn, Fe and Co. It was about 10% low on average, and the root-mean-square error of the logarithm was 26% (32% among films), against 53% for one constant. By a split made afterwards, the 71 that are based on transition metals give 21% against 28%, with 83% of clearly different pairs in the right order, where our bar is 85%. All ten that measure over 300 µΩ cm came out at 0.4 to 0.7 of that. Only one of the 93 held nitrogen, and none was a boride or phosphide of an early transition metal.", "at_300_k_microohm_cm": 182.0, "at_other_broadenings_microohm_cm": {"0.05 eV": 205.0, "0.2 eV": 180.0, "0.4 eV": 181.0}, "notes_on_the_results": {"cautions": ["Among the checked alloys that were calculated at 100 to 200 µΩ cm, one constant did as well as this method (22%), so a small difference from another such alloy may not be real."]}}, "density_of_states": {"method": "Our sums over the same levels, in r²SCAN without spin, by our plane-wave PAW DFT code, each broadened by exp(−x²/s²) with s = 0.15 eV, and counting both spins.", "known_error": "It wasn't checked against measurements. A measured Sommerfeld coefficient is larger than the bare one, by the electrons' coupling to vibrations and spins.", "at_the_fermi_level_per_ev_and_atom": 0.66}, "run_times": ["r²SCAN ground state and Kubo–Greenwood sums in our DFT code (96 atoms): 393 s on 16 vCPUs (AMD EPYC)."]}